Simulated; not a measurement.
{"formula": "CoV5O12", "space_group": "P1", "property": "refractive index and optical absorption", "method": {"name": "r²SCAN+U by independent particles, moved to HSE06's gap, without excitons, local fields, phonons or spin–orbit coupling", "program": "dft", "known_error": "We have no test on magnets, and in our tests on 54 other crystals with direct gaps over 1.2 eV, it missed the refractive index measured below the gap by 3% on average."}, "notes": ["HSE06 can hold up moments and open a false gap in a compound that is really a metal, as many with one d electron or a mixed valence are.", "The onsets share the error of HSE06's gap. In our tests on 44 magnetic insulators of 3d metals, HSE06 missed the measured gap, mostly an edge of absorption, by 0.7 eV on average, and was usually too wide.", "Coordinates of k are in the reciprocal axes of the conventional cell.", "The remaining notes are on the crystal's structure and ground state.", "In our tests on oxides, the gap in r²SCAN with a U missed measured ones by 0.5 eV on average, and was about as often too wide as too narrow.", "r²SCAN+U can choose the wrong magnetic order, or give one to a crystal that really has none.", "With a U, an order of the d orbitals can distort a crystal far more than it really does."], "caution": "Some of these results are doubtful; see the notes after them.", "structure": {"cell": {"a": 5.761, "b": 6.696, "c": 6.713, "alpha": 83.94, "beta": 74.88, "gamma": 74.65}, "sites": [["Co", "1a", 0, 0, 0], ["V", "1a", 0.0046, 0.8864, 0.5236], ["V", "1a", 0.4861, 0.2945, 0.301], ["V", "1a", 0.4972, 0.1735, 0.8275], ["V", "1a", 0.5096, 0.7012, 0.7016], ["V", "1a", 0.9885, 0.4756, 0.1194], ["O", "1a", 0.0149, 0.0087, 0.2964], ["O", "1a", 0.1165, 0.2787, 0.9525], ["O", "1a", 0.187, 0.4415, 0.2877], ["O", "1a", 0.3048, 0.7456, 0.5363], ["O", "1a", 0.3932, 0.8936, 0.875], ["O", "1a", 0.4733, 0.182, 0.5352], ["O", "1a", 0.5223, 0.4655, 0.8118], ["O", "1a", 0.6001, 0.1234, 0.1072], ["O", "1a", 0.6888, 0.4606, 0.2585], ["O", "1a", 0.8085, 0.7161, 0.5571], ["O", "1a", 0.8801, 0.0504, 0.7229], ["O", "1a", 0.9741, 0.7047, 0.0002]], "relaxed_in": "r²SCAN+U (U = 2.3 eV on Co and 1 eV on V)", "starting_structure": "a calculated one from the Alexandria database"}, "values": {"refractive_index_at_long_wavelengths": 2.75, "electronic_permittivity": 7.54, "refractive_index_at_589_nm": 1.65, "refractive_index_at_589_nm_by_polarisation": {"at 39° from b": 1.48, "at 44° from c": 1.65, "at 33° from a": 1.89}, "birefringence_at_long_wavelengths": 0.495, "birefringence_at_589_nm": 0.406, "abbe_number": null, "onset_of_direct_absorption_at_1_per_μm_eV": 1.01, "onset_above_band_gap_eV": 0.14, "onset_of_direct_absorption_at_10_per_μm_eV": 1.12, "direct_absorption_at_589_nm_per_μm": 15, "efficiency_of_an_ideal_solar_cell_0.5_μm_thick_by_direct_absorption_percent": 25.0}, "ground_state": {"method": "r²SCAN+U", "program": "dft", "energy_above_hull_meV_per_atom": 43, "magnetic_order": "ferromagnetic"}, "notes_on_the_results": {"notes": ["Every transition is moved up by 0.55 eV, which makes the least direct gap 1.01 eV, as in HSE06. The band gap in HSE06 is 0.86 eV, and without phonons nothing is absorbed between the two.", "The transition across r²SCAN+U's least direct gap, at a point near k = (0.34, 0.1, 0.09), is weak: its Kane energy 2|p|²/m is 0.03 eV, as a mean over polarisations. No transition at that point up to 3.0 eV higher has a mean Kane energy of 1 eV.", "The polarisations' onsets lie close together: their spread, from where one reaches 1 per μm to where all do, is 0.03 eV.", "Up to 8 eV, the mean ε₂, smoothed by 0.1 eV, has peaks of 8.2 at 1.4 eV and 4.9 at 5.0 eV.", "Light of 589 nm lies above the direct gap, so the index there is the real part of a complex one, which we haven't tested and which can change fast with the wavelength. The mean index doesn't rise from 656 nm to 486, where it is 2.03 and 1.93, so it has no Abbe number.", "Sunlight (AM1.5G) offers 52.1 mA/cm² above the band gap of 0.86 eV, of which a film 500 nm thick on a mirror, with no reflection at its front, absorbs 47.2 by direct transitions. With only the radiative loss of a perfect absorber with that gap, a film's efficiency would be 25.0%. That is as uncertain as the absorption near the edge.", "The shift exceeds the gap that it corrects, so the strength of the absorption near the edge is uncertain. Where that absorption is strong, the index is uncertain too, even at long wavelengths. In a magnet one shift for all transitions is crude, and those within an ion's own shell, which colour many such crystals, are missing.", "The remaining notes are on the crystal's structure and ground state.", "The crystal's structure is within 0.1 Å of space group C2.", "The crystal's relaxation began in space group C2 with 18 atoms in the primitive cell, and didn't keep that symmetry."]}, "run_times": {"this_property": ["HSE06 single point with band energies, 2 runs (18 atoms, 36 k-points, bands at 8 k-points, spin-polarised): 89 s to 1.9 min each on 16 vCPUs (AMD EPYC).", "PBEsol+U single point, 2 runs (18 atoms, 12 k-points, spin-polarised): 13 to 17 s each on 4 vCPUs (AMD EPYC).", "PBEsol+U search for the lowest filling of the orbitals (18 atoms, 12 k-points, spin-polarised, light settings): 4.2 min on 4 vCPUs (AMD EPYC).", "r²SCAN+U single point with independent-particle optics (18 atoms, 216 k-points, 163 bands, k·p interpolation between the k-points, spin-polarised): 3.3 min on 16 vCPUs (AMD EPYC).", "r²SCAN+U single point with independent-particle optics (18 atoms, 216 k-points, 1 k-point for the optics, 51 empty bands, spin-polarised): 2.3 min on 16 vCPUs (AMD EPYC).", "Together these used 2.7 vCPU-hours."]}}